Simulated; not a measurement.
{"formula": "Sr5Sb2O2", "space_group": "Ima2", "property": "Mössbauer parameters", "of": {"nucleus": "121Sb"}, "method": {"name": "r²SCAN+rVV10", "program": "dft", "known_error": "In our tests its isomer shifts missed 16 measured ones by 0.5 mm/s on average, and its quadrupole couplings missed 83 measured ones of various elements, three of them Sb's, by 10% in the median."}, "notes": ["The parameters are for atoms at rest. Velocities are for the γ ray of 37.13 keV. The coupling is eQVzz, for the ground level's tabulated quadrupole moment Q of −543 mb (Stone, IAEA, INDC(NDS)-0833, 2021).", "The isomer shift is against InSb, from the density at the nucleus by a straight line that is fitted to the measured shifts of 16 sites. In our tests that line put InSb itself at +0.47 mm/s, and not at zero. How well it ranks similar crystals hasn't been tested.", "Spin–orbit coupling is left out, which can move the gradients at and beside Sb. In our tests it moved some heavy elements' by next to nothing, and Bi's in Bi₂Se₃ by over half.", "The remaining notes are on the crystal's structure and ground state.", "The gap in r²SCAN+rVV10 is typically 20 to 30% too narrow, by our tests.", "With spin–orbit coupling a gap in r²SCAN+rVV10 is usually too narrow, so it needn't be nearer the real one than the gap without."], "values": {"sites": {"Sb": {"isomer_shift_mm_per_s": 1.62, "quadrupole_coupling_mm_per_s": 2.17, "Vzz_1e21_V_per_m2": -4.95, "asymmetry": 0.29, "Vzz_axis": "towards a neighbouring Sr"}}}, "structure": {"cell": {"a": 21.014, "b": 7.111, "c": 7.031}, "sites": [["Sr", "4b", 0.25, 0.1308, 0], ["Sr", "8c", 0.0033, 0.2488, 0.1218], ["Sr", "8c", 0.142, 0.526, 0.8827], ["Sb", "8c", 0.1112, 0.5038, 0.3676], ["O", "4a", 0, 0, 0.3727], ["O", "4b", 0.25, 0.0749, 0.3373]], "relaxed_in": "r²SCAN+rVV10", "starting_structure": "a calculated one from the Alexandria database"}, "ground_state": {"method": "r²SCAN+rVV10", "program": "dft", "energy_above_hull_meV_per_atom": 69, "magnetic_order": "none"}, "notes_on_the_results": {"notes": ["By Löwdin's projections, Sb's valence shell holds 1.44 s and 4.03 p electrons, of which the p orbital along the axis of Vzz holds 1.36 electrons, and the two across it 1.34 each on average. These counts move charge from anions to cations, so they compare only between sites with like neighbours, and to about 0.03 electron. In our tests an imbalance of under 0.2 electron followed the gradient poorly. In a few test crystals an s electron was worth about −19 mm/s of shift, and a p electron +1."]}, "run_times": {"this_property": ["r²SCAN+rVV10 single point with electric field gradients (18 atoms, 72 k-points): 29 s on 16 vCPUs (AMD EPYC).", "r²SCAN+rVV10 single point (18 atoms, 72 k-points): 30 s on 16 vCPUs (AMD EPYC).", "Together these used 16 vCPU-minutes."]}}